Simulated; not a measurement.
{"formula": "Y2Co3Al", "space_group": "P6_3/mmc", "property": "Bader charges", "method": {"name": "r²SCAN, with Bader's analysis of the density", "program": "our DFT code", "known_error": "In our tests on over 100 crystals, our DFT code's and VASP's mean charges of an element differed by 0.01 e in the median, and by about 0.3 e at most, in perchlorates, where our DFT code's match a calculation with all the electrons."}, "notes": ["A Bader charge is not an oxidation state: in a salt it's usually smaller, and in an alloy it also counts how the atoms share the space.", "Our own script averages the atoms' charges, and gives any maximum of the density on a bond between two like atoms of a non-metal or metalloid to those atoms.", "Electrons between the atoms, as in an electride, count as an atom's unless the density has a maximum there.", "The remaining notes are on the crystal's structure and ground state.", "r²SCAN puts the magnetic metals Cr, Fe and Co too low in energy beside many of their compounds, so one that has been made can seem unstable, most of all where that element is among its competing phases.", "r²SCAN can give a metal moments that are too large, or that the real one lacks, and can choose the wrong order."], "structure": {"cell": {"a": 5.183, "c": 8.644}, "sites": [["Y", "4f", "1/3", "2/3", 0.0694], ["Co", "6h", 0.8277, 0.6554, 0.25], ["Al", "2a", 0, 0, 0]], "relaxed_in": "r²SCAN", "starting_structure": "a calculated one from the Alexandria database"}, "values": {"mean_charges_e": {"Y": 1.45, "Co": -0.96, "Al": -0.04}, "mean_basin_volumes_Å3": {"Y": 15.2, "Co": 18.1, "Al": 16.0}}, "ground_state": {"method": "r²SCAN", "program": "our DFT code", "energy_above_hull_meV_per_atom": 37, "magnetic_order": "ferromagnetic"}, "run_times": {"this_property": ["Our DFT code, r²SCAN single point with Bader charges (12 atoms, 600 k-points, spin-polarised): 30 s on 16 vCPUs (AMD EPYC)."]}}